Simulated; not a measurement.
{"fragment": "H2", "formula": "H2", "covered_by": "PF3*, 3 in the cell, or 2.9 a nm²", "face": "δ-Ni₂Si(100)", "about": "Part of a network of reactions for the thermal atomic layer deposition of Ni2Si on itself. The slab was cut from the crystal at rev-vdW-DF2's lattice (a = 5.016, b = 3.715, c = 7.040 Å), and is 6.9 Å thick, with its lowest 44% of atoms held and Ni outermost. In rev-vdW-DF2 it had the lowest surface energy, by only 1 to 3%, of 57 endings of 9 low-index faces that aren't polar, each in its smallest cell, at chemical potentials midway between those of the film's equilibria with its two neighbouring solids. In rev-vdW-DF2's tests of this slab with Cl, CO and an adatom, a finer k-mesh than the energies' moved an energy of adsorption by up to 0.007 eV (0.5%), a wider cell (where the site was the same) by 0.009 eV (0.7%), and more held layers by 0.07 eV (5.0%), where the percentages are of those energies' mean size. The film is taken to be this form of the crystal, though it may grow in another, or be amorphous.", "method": "Plane-wave PAW DFT in our DFT code. rev-vdW-DF2 made the structures and vibrations, from starts that learned potentials proposed, and r²SCAN+rVV10, optB88-vdW and RPBE are single points on those structures. optB88-vdW is close kin to rev-vdW-DF2, so their agreement shows little. RPBE has no dispersion, so it binds large fragments too weakly, to the slab and to each other. A star marks what is adsorbed. Energies are electronic, with no zero-point energy unless they say so. PET-MAD ran with D3 dispersion. The slab is Ni48Si24, with its lowest 32 atoms held, in a cell of 1.05 nm² by 22.5 Å, with a dipole correction. Its k-mesh is 2×2 shifted for structures and 3×3 for energies, which are extrapolated from a Gaussian smearing of 0.2 eV. Each energy had a search for lower electronic states. rev-vdW-DF2's also tested for a magnet, and the other methods have spin only where it found one. In a bond or a structure the slab's atoms are marked (s) and the layer's (l), and z is from the slab's highest atom under the layer alone. Atoms count as bonded within 1.22 times the sum of their covalent radii plus 0.1 Å, and hollows of different stacking aren't told apart. Wavenumbers are with the slab held still, so by the reduced mass the stretch of a bond to one of its atoms is too low, by up to about half where that atom is much the lighter. The layer is held still too, so the stretch of a heavy atom's bond to one of its light atoms can be several times too low. The layer's copies are spectators, and whatever the equation names is added to them. Every structure has that same count, which stay whole on the slab but are arranged anew, and its energy is taken against the layer alone, as its own search arranged it, which needn't be the lowest way. What is added can squeeze the spectators into the rest of a small cell, which can cost more than on a wide face at this coverage. Only a metal atom that is added, bare or in a complex, may bond to spectators, and not if one of its ligands is their like. Any other bond to one counts as another species, and so as another step. Whether such a layer would form, or last at a process's temperature, isn't tested here.", "the_layer_alone_in_rev-vdW-DF2": {"copies_by_their_bonds": {"P to 1 Ni": 3}}, "known_errors": ["Against 9 binding energies of H, O and small molecules on Ru, Rh and Ir, derived from measurements, the mean absolute error was 0.33 eV (29% of the mean size) in rev-vdW-DF2, 0.49 (43%) in r²SCAN+rVV10, 0.33 (29%) in optB88-vdW and 0.29 (25%) in RPBE. In rev-vdW-DF2, all of them were too strong. RPBE's error is mostly that of NH₃ and two alkanes, which it binds too weakly or not at all. In rev-vdW-DF2, 7 differences between them of over 0.2 eV (0.61 on average) were 25% off, and 100% had the right sign. So rev-vdW-DF2 missed our pass mark (0.2 eV and 25%, with differences under 50% off and 85% right in sign). Trends between faces are barely tested. No measured case had a halogen, a precursor or a large ligand, or was on Mo or a compound.", "That check is of clean faces. Among spectators only two values were checked, water's binding among O on Ru and CO's barrier to burning among O on Rh (with 0.44 of a layer, against the measured 0.5), and the mean absolute error was 0.18 eV (20% of the mean size) in rev-vdW-DF2, 0.33 (37%) in r²SCAN+rVV10, 0.18 (21%) in optB88-vdW and 0.27 (30%) in RPBE. These are too few for a pass.", "A lower arrangement may exist. A fragment that is no step's reactant has seldom had such a start.", "Of 161 random states and tops on covered faces, a search twice as long from another seed found one lower by over 0.1 eV for 29 (18%), by 1.12 eV at most, and only a higher one for 25. It found one for 1 of the 2 that had none.", "In 14 random cases with no spin in the narrower cells, VASP's r²SCAN+rVV10 gave the saddles' heights over their two ends within 0.008 eV of this program's on average (1.0% of their mean size), and 0.04 eV at worst."], "search": "The learned potential PET-MAD relaxed 56 starts, and then 32 changes to the lowest. The starts brought the free molecule down onto the layer or into a hole in it, or took its poses from the clean face, so a lower form may lie behind a barrier. Another learned potential relaxed the lowest again. DFT relaxed 4 of the proposed structures.", "reaction": "H2(g) → H2*", "its_energy_eV": {"covered": {"rev-vdW-DF2": -0.61, "r²SCAN+rVV10": -0.78, "optB88-vdW": -0.56, "RPBE": -0.3, "range": "0.48 eV, 85% of their mean size (0.22 eV without RPBE)", "signs": "agree"}, "clean": {"rev-vdW-DF2": -0.58, "r²SCAN+rVV10": -0.73, "optB88-vdW": -0.52, "RPBE": -0.37}}, "rise_from_the_clean_face_eV": {"rev-vdW-DF2": -0.03, "r²SCAN+rVV10": -0.05, "optB88-vdW": -0.04, "RPBE": 0.08, "range": "0.13 eV, of values near zero (0.02 eV without RPBE)", "signs": "differ, but only by RPBE's"}, "entrance": "PET-MAD pressed the molecule through the layer onto the slab and lifted it off in several ways, and DFT relaxed only the highest point of the lowest one or two, with the height of its centre held and springs that keep its bonds from stretching far, which can raise it. A point whose layer then moved by over 0.8 Å is passed over, so the easiest way in may be lower. It lay 5.1 Å from the slab, and at -0.03 eV against the free molecule in rev-vdW-DF2. So no clear barrier over the gas was seen, but the potential may hide one further in. The layer moved by up to 0.5 Å in that relaxation, so a point further in may lie higher.", "in_rev-vdW-DF2": {"bonded": "H to 1 Ni (×2)", "bonded_on_the_clean_face": "H to 1 Ni (×2)", "bonds_to_the_slab_Å": {"H1–Ni(s)": [1.63], "H2–Ni(s)": [1.63]}, "own_bonds_Å": {"H1–H2": 0.84}, "bader_charge_e": 0.01, "bader_charges_e": {"H1": -0.01, "H2": 0.02}, "work_function_eV": {"the_layer_alone": 5.45, "with_it": 5.37}, "wavenumbers_cm-1": "331 337 384 975 1532 3007", "to_the_nearest_spectators_Å": ["H2–F(l) 2.55", "H2–F(l) 2.56", "H2–F(l) 5.59"], "structure_Å": "H1 0.00 0.00 1.54; H2 -0.59 -0.60 1.53; Ni(s) -0.28 -0.28 -0.04; F(l) -2.71 0.39 2.52; F(l) 0.50 -2.71 2.50; F(l) -3.41 -5.29 2.67"}, "run_times": ["a search for a fragment's layers with the learned potential PET-MAD (120 atoms): 4,139 s on 16 vCPUs (AMD EPYC).", "anneals by molecular dynamics, and relaxations with a learned potential, and not DFT (84 atoms): 119 s on one shared H100.", "relaxations with a learned potential, and not DFT, 2 runs (84 to 86 atoms): 1 s each on one shared H100.", "rev-vdW-DF2 relaxation of a slab in our DFT code, 8 runs (84 to 86 atoms): 55 to 416 s each on 16 vCPUs (AMD EPYC, Intel Xeon).", "rev-vdW-DF2 single point on a slab in our DFT code, with a search for lower electronic states, 6 runs (84 to 86 atoms): 38 to 655 s each on 16 vCPUs (AMD EPYC, Intel Xeon).", "a search for a fragment's poses with the learned potential PET-MAD (74 atoms): 314 s on 16 vCPUs (AMD EPYC).", "a search for a fragment's poses among spectators with the learned potential PET-MAD (86 atoms): 648 s on 16 vCPUs (AMD EPYC).", "r²SCAN+rVV10 single point on a slab in our DFT code, with a search for lower electronic states, 4 runs (84 to 86 atoms): 157 to 241 s each on 16 vCPUs (AMD EPYC, Intel Xeon).", "optB88-vdW single point on a slab in our DFT code, with a search for lower electronic states, 4 runs (84 to 86 atoms): 66 to 177 s each on 16 vCPUs (AMD EPYC, Intel Xeon).", "RPBE single point on a slab in our DFT code, with a search for lower electronic states, 4 runs (84 to 86 atoms): 37 to 48 s each on 16 vCPUs (AMD EPYC, Intel Xeon).", "rev-vdW-DF2 force constants of an adsorbate by finite differences in our DFT code (86 atoms): 156 s on 16 vCPUs (AMD EPYC).", "rev-vdW-DF2 relaxation with a molecule's height held in our DFT code, with the learned potential PET-MAD choosing the steps, 2 runs (86 atoms): 78 to 103 s each on 16 vCPUs (AMD EPYC)."]}